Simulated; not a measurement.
{"formula": "Co2Pd5Pt4", "space_group": "P2/m", "property": "relaxed structure and formation energy", "method": {"name": "r²SCAN", "program": "dft", "known_error": "On magnetic metals in our tests, it missed measured formation enthalpies by 0.08 eV per atom and volumes by 2% on average. Its competing phases and elements may have used any of our builds. Put on one zero, their energies agreed within 0.13 meV per atom in nine of ten, but about one magnetic run in fifty ended in another state."}, "notes": ["A learned potential took the relaxation's first steps, and DFT finished it. No distortion of lower symmetry was looked for, except any that an order of spins or orbitals brings, so the crystal may be unstable against one.", "The values with spin–orbit coupling rest on a further run, with no atom moved and the spins started along c. All the others leave it out.", "The hull is built from a list of measured and predicted phases of these elements, in the same method. Most of those were relaxed by a learned potential and then loosely by DFT, which in a few left the potential's cell as it was.", "In our tests the cohesive energies of 22 transition metals missed by 0.4 eV per atom on average, and a compound carries its elements' errors in proportion.", "The states at the Fermi level are averaged over about 0.1 eV.", "A label such as Pd1 counts that element's sites, in the structure's order.", "The formation energy is relative to ferromagnetic fcc Co (lower in r²SCAN than its usual form), fcc Pd (ferromagnetic in r²SCAN, unlike the real metal; the moments lower that metal by about 10 meV per Pd atom) and fcc Pt.", "Our list of phases has no other structure of this formula, so none was compared.", "r²SCAN puts the magnetic metals Cr, Fe and Co too low in energy beside many of their compounds, so one that has been made can seem unstable, most of all where that element is among its competing phases. In our tests, the formation energies of CoSb, Co₂P, Zr₂Co, HfCo₂, FeGe, FeSi and Cr₃Si lay about 0.1 to 0.2 eV per atom above measured ones, but those of Pt's alloys with Cr or Fe (CrPt₃, FePt, FePt₃ and Fe₃Pt) lay about as far below.", "r²SCAN can give a metal moments that are too large, or that the real one lacks, and can choose the wrong order."], "values": {"formation_energy_eV_per_atom": -0.028, "energy_above_hull_meV_per_atom": 69, "cohesive_energy_eV_per_atom": 4.82, "band_gap_eV": 0.0, "states_at_fermi_level_per_eV_per_atom": 0.94, "unenhanced_sommerfeld_coefficient_mJ_per_K2_per_mol_of_atoms": 2.2, "density_g_per_cm3": 14.68, "volume_Å3_per_atom": 14.71, "magnetic_order": "ferromagnetic", "kind_of_order_is_decided_in_this_method": true, "net_moment_μB_per_formula_unit": 7.61, "formation_energy_with_spin_orbit_eV_per_atom": -0.022, "band_gap_with_spin_orbit_eV": 0.0, "states_at_fermi_level_with_spin_orbit_per_eV_per_atom": 0.98, "dimensions_of_bonding": 3, "is_polar": false, "nearest_neighbours_Å": {"Co–Co": 2.39, "Co–Pd": 2.59, "Co–Pt": 2.59, "Pd–Pd": 2.71}, "neighbours": {"Co": "3 Co (1 at 2.39 and 2 at 2.71 Å), 2 Pd at 2.59 Å and 6 Pt (2 at 2.59, 2 at 2.60 and 2 at 2.61 Å)", "Pd1": "6 Pd (4 at 2.71 and 2 at 2.72 Å) and 4 Pt at 2.72 Å", "Pd2": "1 Co at 2.59 Å, 4 Pd (2 at 2.71, 1 at 2.72 and 1 at 2.87 Å) and 6 Pt (2 at 2.77, 2 at 2.82 and 2 at 2.87 Å)", "Pd3": "1 Co at 2.59 Å, 4 Pd (3 at 2.71 and 1 at 2.87 Å) and 6 Pt (4 at 2.79 and 2 at 2.80 Å)", "Pt1": "4 Co (2 at 2.60 and 2 at 2.61 Å), 2 Pt at 2.71 Å and 6 Pd (2 at 2.77, 2 at 2.80 and 2 at 2.82 Å)", "Pt2": "2 Co at 2.59 Å, 2 Pt at 2.71 Å and 8 Pd (2 at 2.72, 4 at 2.79 and 2 at 2.87 Å)"}, "lowest_mixture_of_other_formulas": [{"formula": "CoPdPt2", "space_group": "P4/mmm", "share_of_atoms": 0.727, "formation_energy_eV_per_atom": -0.133, "structure_is_by_analogy": true}, {"formula": "Pd", "share_of_atoms": 0.273}], "energy_above_that_mixture_meV_per_atom": 69}, "structure": {"cell": {"a": 6.873, "b": 2.712, "c": 8.708, "beta": 94.68}, "sites": [["Co", "2m", 0.4329, 0, 0.3691], ["Pd", "1a", 0, 0, 0], ["Pd", "2m", 0.0565, 0, 0.3124], ["Pd", "2m", 0.3271, 0, 0.8451], ["Pt", "2n", 0.2469, 0.5, 0.5658], ["Pt", "2n", 0.3179, 0.5, 0.1248]], "relaxed_in": "r²SCAN", "before_relaxation": {"source": "a calculated one from the Alexandria database", "space_group": "P2/m", "cell": {"a": 6.929, "b": 2.735, "c": 8.769, "beta": 94.53}, "sites": [["Co", "2m", 0.4331, 0, 0.3691], ["Pd", "1a", 0, 0, 0], ["Pd", "2m", 0.0557, 0, 0.3144], ["Pd", "2m", 0.3279, 0, 0.8469], ["Pt", "2n", 0.2492, 0.5, 0.5664], ["Pt", "2n", 0.3172, 0.5, 0.1265]]}}, "run_times": {"relaxation_and_ground_state": ["The learned potential PET-OMat, first guess at the structure, which DFT may not use (11 atoms): 10 s on 4 vCPUs (AMD EPYC).", "r²SCAN single point, 2 runs (11 atoms): 21 s (192 k-points, light settings) and 30 s (60 k-points, spin-polarised) on 4 vCPUs (Intel Xeon).", "r²SCAN single point, 25 runs (spin-polarised): from 11 s (11 atoms, 192 k-points, light settings) to 1.9 min (44 atoms, 48 k-points, light settings) on 16 vCPUs, summing to 16 min.", "r²SCAN relaxation, 4 runs (spin-polarised): from 61 s (11 atoms, 240 k-points, 6 steps) to 2.5 min (22 atoms, 270 k-points, 4 steps) on 16 vCPUs, summing to 7.0 min.", "r²SCAN single point with band energies (11 atoms, 504 k-points, bands at 390 k-points, spin-polarised): 54 s on 16 vCPUs (Intel Xeon).", "r²SCAN single point with density of states (11 atoms, 120 k-points, 960-point k-mesh for the density of states, spin-polarised): 44 s on 16 vCPUs (Intel Xeon).", "r²SCAN+SOC single point with density of states (11 atoms, 120 k-points, 960-point k-mesh for the density of states): 1.8 min on 16 vCPUs (Intel Xeon).", "Together these used 7.1 vCPU-hours."]}}